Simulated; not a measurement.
{"material": "amorphous Y₀.₉B₀.₁O₁.₅ on GaN", "family": "amorphous insulators on GaN and silicon carbide", "design": {"channel": "GaN", "host": "Y", "guest": "B", "share": 0.1, "nitrogen": 0}, "what": "one periodic stack of amorphous Y₀.₉B₀.₁O₁.₅ and GaN(0001), with two interfaces", "formula": "Ga120Y38B4H18N120O72", "method": "Quenched from the melt with the learned potential PET-MAD, and partly relaxed in r²SCAN with the channel's inner planes held. The barriers use this stack's line-up, HSE06 edges for the channel, and dielectric-dependent PBE0 edges for the vibrating glass. The channel is two mirrored halves, whose backs are capped with hydrogen and face each other across a gap.", "check_against_measurements": {"summary": "Barriers for holes were compared with 18 photoemission values from three groups, mostly of simple oxides on GaN. A change of insulator within one group's values was 0.63 eV off, against 1.03 eV for predicting no change, but among the metal oxides alone it was hardly better than predicting no change. Barriers for electrons failed the same check (1.6 eV off, no better than no change), and oxynitrides, the interface's own dipole and the other properties are unchecked.", "properties": {"barrier for holes": {"bar": "missed, with an error in a change of 0.63 eV, where 0.5 was allowed and predicting no change gives 1.03", "least_change_taken_as_resolved": "0.65 eV"}}, "failed": {"barrier for electrons": "an error in a change of 1.63 eV, against a bar of 0.50 and 1.60 for predicting no change"}}, "known_limit": "Against 12 measured cases on GaN and SiC, ten of this method's conduction edges were within about 0.8 eV, as often high as low. MgO's was about 3 eV too low, and that of an oxide of Al and Ti 1.5 eV too high. So a change in the barrier for electrons between insulators was no better than predicting none.", "caveats": ["By our own rule, a cell is partly crystallised if its cations' strongest Bragg peak is over half a perfect crystal's. Glassy ones have 0.15 to 0.4 of it, and some lie between.", "The hybrid's gaps of these glasses can miss those of real films by about 2 eV either way. Silica's is 9.9 eV against a measured 8.9 (Afanas'ev and Stesmans, 2000), and MgO's barriers on GaN are 2.3 eV for holes and 0.1 for electrons, against a measured 1.2 and 2.8 (Supardan and colleagues, 2019)."], "quench_ps": 13.8, "partly_crystallised": false, "strongest_bragg_peak_of_the_cations": 0.265, "barriers_ev": {"electrons": 0.692, "holes": 2.101}, "r2scan_gap_at_one_k_point_ev": 2.25, "largest_force_left_ev_angstrom": 0.131, "structure_from_learned_potential": {"lattice_angstrom": [[9.567, 5.524, 0.0], [-9.567, 5.524, 0.0], [0.0, 0.0, 45.957]], "sites_fractional": [["Ga", 0.005, 0.5042, 0.6109], ["Ga", 0.1739, 0.8393, 0.6113], ["Ga", 0.9928, 0.9949, 0.6112], ["Ga", 0.1657, 0.3347, 0.6117], ["Ga", 0.3343, 0.6734, 0.609], ["Ga", 0.3246, 0.1641, 0.6097], ["Ga", 0.5055, 0.4958, 0.6105], ["Ga", 0.6595, 0.822, 0.6116], ["Ga", 0.5037, 0.0113, 0.6118], ["Ga", 0.6713, 0.3374, 0.6098], ["Ga", 0.8413, 0.6707, 0.6106], ["Ga", 0.8326, 0.1613, 0.6112], ["N", 0.1672, 0.6694, 0.5959], ["N", 0.336, 0.0042, 0.5961], ["N", 0.1591, 0.1662, 0.5966], ["N", 0.337, 0.502, 0.598], ["N", 0.5023, 0.8406, 0.5971], ["N", 0.4989, 0.3283, 0.5964], ["N", 0.6694, 0.6623, 0.5963], ["N", 0.826, 0.9927, 0.5968], ["N", 0.6714, 0.1706, 0.5966], ["N", 0.8375, 0.5023, 0.5963], ["N", 0.0061, 0.8372, 0.5966], ["N", 0.9996, 0.333, 0.5975], ["Ga", 0.1663, 0.6671, 0.5539], ["Ga", 0.3338, 0.0001, 0.5541], ["Ga", 0.1652, 0.1664, 0.5543], ["Ga", 0.3338, 0.4999, 0.5546], ["Ga", 0.5013, 0.8354, 0.5545], ["Ga", 0.4999, 0.3324, 0.554], ["Ga", 0.6673, 0.6664, 0.5541], ["Ga", 0.8324, 0.999, 0.5545], ["Ga", 0.6673, 0.1669, 0.5543], ["Ga", 0.834, 0.5005, 0.5541], ["Ga", 0.0012, 0.8341, 0.5544], ["Ga", 0.9999, 0.3333, 0.5547], ["N", 0.0, 0.5, 0.5401], ["N", 0.1667, 0.8333, 0.5401], ["N", 0.0, 0.0, 0.5401], ["N", 0.1667, 0.3333, 0.5401], ["N", 0.3333, 0.6667, 0.5401], ["N", 0.3333, 0.1667, 0.5401], ["N", 0.5, 0.5, 0.5401], ["N", 0.6667, 0.8333, 0.5401], ["N", 0.5, 0.0, 0.5401], ["N", 0.6667, 0.3333, 0.5401], ["N", 0.8333, 0.6667, 0.5401], ["N", 0.8333, 0.1667, 0.5401], ["Ga", 0.0, 0.5, 0.4975], ["Ga", 0.1667, 0.8333, 0.4975], ["Ga", 0.0, 0.0, 0.4975], ["Ga", 0.1667, 0.3333, 0.4975], ["Ga", 0.3333, 0.6667, 0.4975], ["Ga", 0.3333, 0.1667, 0.4975], ["Ga", 0.5, 0.5, 0.4975], ["Ga", 0.6667, 0.8333, 0.4975], ["Ga", 0.5, 0.0, 0.4975], ["Ga", 0.6667, 0.3333, 0.4975], ["Ga", 0.8333, 0.6667, 0.4975], ["Ga", 0.8333, 0.1667, 0.4975], ["N", 0.1667, 0.6667, 0.4836], ["N", 0.3333, 1.0, 0.4836], ["N", 0.1667, 0.1667, 0.4836], ["N", 0.3333, 0.5, 0.4836], ["N", 0.5, 0.8333, 0.4836], ["N", 0.5, 0.3333, 0.4836], ["N", 0.6667, 0.6667, 0.4836], ["N", 0.8333, 1.0, 0.4836], ["N", 0.6667, 0.1667, 0.4836], ["N", 0.8333, 0.5, 0.4836], ["N", 0.0, 0.8333, 0.4836], ["N", 1.0, 0.3333, 0.4836], ["Ga", 0.1667, 0.6667, 0.441], ["Ga", 0.3333, 1.0, 0.441], ["Ga", 0.1667, 0.1667, 0.441], ["Ga", 0.3333, 0.5, 0.441], ["Ga", 0.5, 0.8333, 0.441], ["Ga", 0.5, 0.3333, 0.441], ["Ga", 0.6667, 0.6667, 0.441], ["Ga", 0.8333, 1.0, 0.441], ["Ga", 0.6667, 0.1667, 0.441], ["Ga", 0.8333, 0.5, 0.441], ["Ga", 0.0, 0.8333, 0.441], ["Ga", 1.0, 0.3333, 0.441], ["N", 0.0, 0.5, 0.427], ["N", 0.1667, 0.8333, 0.427], ["N", 0.0, 0.0, 0.427], ["N", 0.1667, 0.3333, 0.427], ["N", 0.3333, 0.6667, 0.427], ["N", 0.3333, 0.1667, 0.427], ["N", 0.5, 0.5, 0.427], ["N", 0.6667, 0.8333, 0.427], ["N", 0.5, 0.0, 0.427], ["N", 0.6667, 0.3333, 0.427], ["N", 0.8333, 0.6667, 0.427], ["N", 0.8333, 0.1667, 0.427], ["Ga", 0.0, 0.5, 0.3845], ["Ga", 0.1667, 0.8333, 0.3845], ["Ga", 0.0, 0.0, 0.3845], ["Ga", 0.1667, 0.3333, 0.3845], ["Ga", 0.3333, 0.6667, 0.3845], ["Ga", 0.3333, 0.1667, 0.3845], ["Ga", 0.5, 0.5, 0.3845], ["Ga", 0.6667, 0.8333, 0.3845], ["Ga", 0.5, 0.0, 0.3845], ["Ga", 0.6667, 0.3333, 0.3845], ["Ga", 0.8333, 0.6667, 0.3845], ["Ga", 0.8333, 0.1667, 0.3845], ["N", 0.1667, 0.6667, 0.3705], ["N", 0.3333, 1.0, 0.3705], ["N", 0.1667, 0.1667, 0.3705], ["N", 0.3333, 0.5, 0.3705], ["N", 0.5, 0.8333, 0.3705], ["N", 0.5, 0.3333, 0.3705], ["N", 0.6667, 0.6667, 0.3705], ["N", 0.8333, 1.0, 0.3705], ["N", 0.6667, 0.1667, 0.3705], ["N", 0.8333, 0.5, 0.3705], ["N", 0.0, 0.8333, 0.3705], ["N", 1.0, 0.3333, 0.3705], ["H", 0.3333, 1.0, 0.3483], ["H", 0.1667, 0.1667, 0.3483], ["H", 0.3333, 0.5, 0.3483], ["H", 0.5, 0.8333, 0.3483], ["H", 0.6667, 0.6667, 0.3483], ["H", 0.6667, 0.1667, 0.3483], ["H", 0.8333, 0.5, 0.3483], ["H", 0.0, 0.8333, 0.3483], ["H", 1.0, 0.3333, 0.3483], ["Ga", 0.0024, 0.4932, 0.9991], ["Ga", 0.167, 0.8278, 0.0006], ["Ga", 0.9893, 0.9897, 0.9987], ["Ga", 0.1725, 0.3318, 0.9998], ["Ga", 0.333, 0.6621, 0.0025], ["Ga", 0.3297, 0.163, 0.9998], ["Ga", 0.5107, 0.5026, 0.9985], ["Ga", 0.665, 0.8308, 0.0003], ["Ga", 0.5038, 0.9992, 0.9983], ["Ga", 0.6652, 0.3288, 0.0008], ["Ga", 0.8406, 0.6607, 0.0009], ["Ga", 0.8375, 0.1663, 0.0005], ["N", 0.1644, 0.6611, 0.0145], ["N", 0.3366, 0.9978, 0.0132], ["N", 0.1604, 0.1585, 0.0131], ["N", 0.3405, 0.4976, 0.0141], ["N", 0.4998, 0.8331, 0.0141], ["N", 0.498, 0.331, 0.0135], ["N", 0.6741, 0.6677, 0.0138], ["N", 0.8305, 0.9969, 0.0144], ["N", 0.6675, 0.1626, 0.0136], ["N", 0.8348, 0.4923, 0.0145], ["N", 0.0024, 0.8312, 0.0143], ["N", 0.0051, 0.3301, 0.0144], ["Ga", 0.1655, 0.6656, 0.0567], ["Ga", 0.3344, 0.9999, 0.0559], ["Ga", 0.1654, 0.1653, 0.0558], ["Ga", 0.3346, 0.4991, 0.0564], ["Ga", 0.5004, 0.8342, 0.0565], ["Ga", 0.4995, 0.3335, 0.0561], ["Ga", 0.6676, 0.6668, 0.0562], ["Ga", 0.8334, 0.9997, 0.0564], ["Ga", 0.6666, 0.1657, 0.0562], ["Ga", 0.8338, 0.4989, 0.0565], ["Ga", 0.0004, 0.8336, 0.0564], ["Ga", 0.001, 0.3332, 0.0564], ["N", 0.0, 0.5, 0.0704], ["N", 0.1667, 0.8333, 0.0704], ["N", 0.0, 0.0, 0.0704], ["N", 0.1667, 0.3333, 0.0704], ["N", 0.3333, 0.6667, 0.0704], ["N", 0.3333, 0.1667, 0.0704], ["N", 0.5, 0.5, 0.0704], ["N", 0.6667, 0.8333, 0.0704], ["N", 0.5, 0.0, 0.0704], ["N", 0.6667, 0.3333, 0.0704], ["N", 0.8333, 0.6667, 0.0704], ["N", 0.8333, 0.1667, 0.0704], ["Ga", 0.0, 0.5, 0.113], ["Ga", 0.1667, 0.8333, 0.113], ["Ga", 0.0, 0.0, 0.113], ["Ga", 0.1667, 0.3333, 0.113], ["Ga", 0.3333, 0.6667, 0.113], ["Ga", 0.3333, 0.1667, 0.113], ["Ga", 0.5, 0.5, 0.113], ["Ga", 0.6667, 0.8333, 0.113], ["Ga", 0.5, 0.0, 0.113], ["Ga", 0.6667, 0.3333, 0.113], ["Ga", 0.8333, 0.6667, 0.113], ["Ga", 0.8333, 0.1667, 0.113], ["N", 0.1667, 0.6667, 0.127], ["N", 0.3333, 1.0, 0.127], ["N", 0.1667, 0.1667, 0.127], ["N", 0.3333, 0.5, 0.127], ["N", 0.5, 0.8333, 0.127], ["N", 0.5, 0.3333, 0.127], ["N", 0.6667, 0.6667, 0.127], ["N", 0.8333, 1.0, 0.127], ["N", 0.6667, 0.1667, 0.127], ["N", 0.8333, 0.5, 0.127], ["N", 0.0, 0.8333, 0.127], ["N", 1.0, 0.3333, 0.127], ["Ga", 0.1667, 0.6667, 0.1695], ["Ga", 0.3333, 1.0, 0.1695], ["Ga", 0.1667, 0.1667, 0.1695], ["Ga", 0.3333, 0.5, 0.1695], ["Ga", 0.5, 0.8333, 0.1695], ["Ga", 0.5, 0.3333, 0.1695], ["Ga", 0.6667, 0.6667, 0.1695], ["Ga", 0.8333, 1.0, 0.1695], ["Ga", 0.6667, 0.1667, 0.1695], ["Ga", 0.8333, 0.5, 0.1695], ["Ga", 0.0, 0.8333, 0.1695], ["Ga", 1.0, 0.3333, 0.1695], ["N", 0.0, 0.5, 0.1835], ["N", 0.1667, 0.8333, 0.1835], ["N", 0.0, 0.0, 0.1835], ["N", 0.1667, 0.3333, 0.1835], ["N", 0.3333, 0.6667, 0.1835], ["N", 0.3333, 0.1667, 0.1835], ["N", 0.5, 0.5, 0.1835], ["N", 0.6667, 0.8333, 0.1835], ["N", 0.5, 0.0, 0.1835], ["N", 0.6667, 0.3333, 0.1835], ["N", 0.8333, 0.6667, 0.1835], ["N", 0.8333, 0.1667, 0.1835], ["Ga", 0.0, 0.5, 0.2261], ["Ga", 0.1667, 0.8333, 0.2261], ["Ga", 0.0, 0.0, 0.2261], ["Ga", 0.1667, 0.3333, 0.2261], ["Ga", 0.3333, 0.6667, 0.2261], ["Ga", 0.3333, 0.1667, 0.2261], ["Ga", 0.5, 0.5, 0.2261], ["Ga", 0.6667, 0.8333, 0.2261], ["Ga", 0.5, 0.0, 0.2261], ["Ga", 0.6667, 0.3333, 0.2261], ["Ga", 0.8333, 0.6667, 0.2261], ["Ga", 0.8333, 0.1667, 0.2261], ["N", 0.1667, 0.6667, 0.24], ["N", 0.3333, 1.0, 0.24], ["N", 0.1667, 0.1667, 0.24], ["N", 0.3333, 0.5, 0.24], ["N", 0.5, 0.8333, 0.24], ["N", 0.5, 0.3333, 0.24], ["N", 0.6667, 0.6667, 0.24], ["N", 0.8333, 1.0, 0.24], ["N", 0.6667, 0.1667, 0.24], ["N", 0.8333, 0.5, 0.24], ["N", 0.0, 0.8333, 0.24], ["N", 1.0, 0.3333, 0.24], ["H", 0.3333, 1.0, 0.2622], ["H", 0.1667, 0.1667, 0.2622], ["H", 0.3333, 0.5, 0.2622], ["H", 0.5, 0.8333, 0.2622], ["H", 0.6667, 0.6667, 0.2622], ["H", 0.6667, 0.1667, 0.2622], ["H", 0.8333, 0.5, 0.2622], ["H", 0.0, 0.8333, 0.2622], ["H", 1.0, 0.3333, 0.2622], ["Y", 0.98, 0.4828, 0.7974], ["O", 0.2051, 0.8471, 0.6507], ["O", 0.1968, 0.3488, 0.9598], ["O", 0.2961, 0.1623, 0.6494], ["O", 0.749, 0.5653, 0.9028], ["Y", 0.3702, 0.4585, 0.8087], ["Y", 0.8282, 0.2727, 0.8695], ["O", 0.8536, 0.6403, 0.9613], ["O", 0.2186, 0.3679, 0.8984], ["O", 0.6185, 0.8266, 0.8237], ["O", 0.0199, 0.876, 0.8963], ["O", 0.3623, 0.2519, 0.8948], ["Y", 0.1878, 0.5633, 0.8729], ["O", 0.6624, 0.2676, 0.8996], ["O", 0.2155, 0.7026, 0.7121], ["Y", 0.9194, 0.6608, 0.8717], ["Y", 0.2118, 0.8288, 0.7521], ["O", 0.979, 0.4493, 0.899], ["O", 0.8022, 0.5123, 0.7858], ["O", 0.1192, 0.9096, 0.7121], ["O", 0.5134, 0.0016, 0.9551], ["O", 0.0937, 0.9108, 0.7726], ["Y", 0.7487, 0.7244, 0.9372], ["Y", 0.7461, 0.6628, 0.8069], ["O", 0.0301, 0.395, 0.8401], ["Y", 0.1161, 0.1529, 0.6756], ["O", 0.1738, 0.3455, 0.6529], ["Y", 0.7688, 0.0344, 0.8026], ["O", 0.3314, 0.6602, 0.9629], ["O", 0.6984, 0.9846, 0.7582], ["O", 0.5702, 0.39, 0.7097], ["Y", 0.4831, 0.177, 0.9321], ["Y", 0.5875, 0.3895, 0.872], ["Y", 0.3628, 0.5286, 0.6685], ["O", 0.4148, 0.614, 0.7742], ["Y", 0.3998, 0.7779, 0.8059], ["O", 0.9958, 0.4644, 0.9596], ["Y", 0.7665, 0.4163, 0.7388], ["O", 0.5818, 0.245, 0.761], ["O", 0.9283, 0.1486, 0.8403], ["B", 0.0403, 0.2776, 0.833], ["O", 0.7557, 0.7756, 0.7082], ["B", 0.5122, 0.0712, 0.8407], ["O", 0.3479, 0.6072, 0.8395], ["O", 0.5655, 0.8977, 0.7056], ["B", 0.3381, 0.3615, 0.8926], ["O", 0.4221, 0.5588, 0.7148], ["O", 0.9637, 0.9886, 0.6509], ["Y", 0.9391, 0.2173, 0.7441], ["B", 0.2505, 0.0235, 0.7099], ["Y", 0.5514, 0.7097, 0.8662], ["O", 0.6796, 0.35, 0.6507], ["Y", 0.591, 0.7575, 0.7388], ["O", 0.4129, 0.9333, 0.8416], ["Y", 0.9232, 0.9756, 0.8712], ["O", 0.5055, 0.4695, 0.6512], ["O", 0.7895, 0.4447, 0.8463], ["O", 0.3736, 0.6901, 0.9015], ["O", 0.3364, 0.6828, 0.649], ["O", 0.313, 0.1471, 0.9599], ["Y", 0.3835, 0.3477, 0.7364], ["O", 0.9504, 0.9465, 0.959], ["Y", 0.134, 0.972, 0.9375], ["Y", 0.8436, 0.3353, 0.6724], ["Y", 0.4799, 0.2225, 0.6728], ["O", 0.472, 0.1719, 0.8429], ["Y", 0.3322, 0.8151, 0.9352], ["O", 0.6513, 0.315, 0.9611], ["Y", 0.7663, 0.9507, 0.6773], ["O", 0.857, 0.538, 0.7006], ["O", 0.8682, 0.6805, 0.65], ["O", 0.7128, 0.8449, 0.8985], ["Y", 0.0215, 0.3101, 0.9326], ["O", 0.3694, 0.0111, 0.711], ["O", 0.655, 0.8316, 0.9601], ["O", 0.0127, 0.5117, 0.6512], ["O", 0.3464, 0.2843, 0.7819], ["O", 0.9652, 0.0769, 0.7766], ["O", 0.5449, 0.5358, 0.9583], ["Y", 0.6969, 0.5877, 0.6796], ["O", 0.8297, 0.7677, 0.8477], ["Y", 0.2248, 0.5475, 0.7415], ["O", 0.8271, 0.1522, 0.6517], ["Y", 0.9341, 0.9088, 0.7416], ["O", 0.8783, 0.1407, 0.8999], ["Y", 0.6426, 0.2956, 0.8047], ["O", 0.7528, 0.7594, 0.7676], ["O", 0.1714, 0.8251, 0.9603], ["Y", 0.3707, 0.5262, 0.9369], ["O", 0.6512, 0.1195, 0.8351], ["O", 0.3201, 0.9799, 0.9096], ["O", 0.155, 0.2954, 0.8191], ["O", 0.5068, 0.0484, 0.6518], ["O", 0.5619, 0.4945, 0.8293], ["Y", 0.7087, 0.0055, 0.9321], ["Y", 0.0415, 0.6938, 0.6769], ["O", 0.6329, 0.7743, 0.6507], ["Y", 0.8249, 0.4606, 0.9353], ["O", 0.1708, 0.3336, 0.7335], ["Y", 0.1495, 0.0995, 0.7988], ["O", 0.849, 0.1643, 0.9604], ["O", 0.1853, 0.66, 0.7833], ["O", 0.415, 0.9209, 0.7708], ["O", 0.8234, 0.2573, 0.7909], ["O", 0.1356, 0.7233, 0.8615], ["O", 0.4608, 0.493, 0.8881], ["O", 0.2754, 0.1585, 0.7083], ["Y", 0.2435, 0.9585, 0.8653], ["O", 0.945, 0.0734, 0.7104], ["Y", 0.3864, 0.8582, 0.6767], ["Y", 0.5723, 0.0606, 0.7386], ["O", 0.7707, 0.2365, 0.7166], ["O", 0.1151, 0.0247, 0.8432], ["O", 0.995, 0.443, 0.7509]]}, "structure_after_r2scan": {"lattice_angstrom": [[9.567, 5.524, 0.0], [-9.567, 5.524, 0.0], [0.0, 0.0, 45.957]], "sites_fractional": [["Ga", 0.0037, 0.5063, 0.6107], ["Ga", 0.1733, 0.8397, 0.6109], ["Ga", 0.992, 0.9974, 0.6119], ["Ga", 0.1629, 0.3351, 0.6095], ["Ga", 0.3336, 0.6718, 0.6096], ["Ga", 0.322, 0.1653, 0.6096], ["Ga", 0.4995, 0.4971, 0.6111], ["Ga", 0.6602, 0.8247, 0.6117], ["Ga", 0.5021, 0.0114, 0.6113], ["Ga", 0.6688, 0.3384, 0.6093], ["Ga", 0.8371, 0.6709, 0.6102], ["Ga", 0.8318, 0.1654, 0.6114], ["N", 0.1676, 0.6704, 0.5961], ["N", 0.3347, 0.0056, 0.5961], ["N", 0.1571, 0.1657, 0.5961], ["N", 0.3346, 0.5027, 0.597], ["N", 0.501, 0.8405, 0.5975], ["N", 0.4965, 0.3306, 0.5968], ["N", 0.6657, 0.6627, 0.5965], ["N", 0.8259, 0.9962, 0.5972], ["N", 0.6695, 0.1716, 0.5966], ["N", 0.8359, 0.5039, 0.5963], ["N", 0.0042, 0.8382, 0.5971], ["N", 0.9964, 0.3353, 0.5969], ["Ga", 0.1665, 0.6672, 0.5539], ["Ga", 0.3337, 0.0005, 0.554], ["Ga", 0.1648, 0.166, 0.554], ["Ga", 0.3338, 0.5004, 0.5542], ["Ga", 0.5009, 0.8351, 0.5547], ["Ga", 0.4995, 0.333, 0.5541], ["Ga", 0.6666, 0.6662, 0.5542], ["Ga", 0.8323, 0.9994, 0.5547], ["Ga", 0.6671, 0.1669, 0.5542], ["Ga", 0.834, 0.5008, 0.554], ["Ga", 0.0011, 0.8345, 0.5545], ["Ga", 0.999, 0.3335, 0.5543], ["N", 0.0, 0.5, 0.5401], ["N", 0.1667, 0.8333, 0.5401], ["N", 0.0, 0.0, 0.5401], ["N", 0.1667, 0.3333, 0.5401], ["N", 0.3333, 0.6667, 0.5401], ["N", 0.3333, 0.1667, 0.5401], ["N", 0.5, 0.5, 0.5401], ["N", 0.6667, 0.8333, 0.5401], ["N", 0.5, 0.0, 0.5401], ["N", 0.6667, 0.3333, 0.5401], ["N", 0.8333, 0.6667, 0.5401], ["N", 0.8333, 0.1667, 0.5401], ["Ga", 0.0, 0.5, 0.4975], ["Ga", 0.1667, 0.8333, 0.4975], ["Ga", 0.0, 0.0, 0.4975], ["Ga", 0.1667, 0.3333, 0.4975], ["Ga", 0.3333, 0.6667, 0.4975], ["Ga", 0.3333, 0.1667, 0.4975], ["Ga", 0.5, 0.5, 0.4975], ["Ga", 0.6667, 0.8333, 0.4975], ["Ga", 0.5, 0.0, 0.4975], ["Ga", 0.6667, 0.3333, 0.4975], ["Ga", 0.8333, 0.6667, 0.4975], ["Ga", 0.8333, 0.1667, 0.4975], ["N", 0.1667, 0.6667, 0.4836], ["N", 0.3333, 1.0, 0.4836], ["N", 0.1667, 0.1667, 0.4836], ["N", 0.3333, 0.5, 0.4836], ["N", 0.5, 0.8333, 0.4836], ["N", 0.5, 0.3333, 0.4836], ["N", 0.6667, 0.6667, 0.4836], ["N", 0.8333, 1.0, 0.4836], ["N", 0.6667, 0.1667, 0.4836], ["N", 0.8333, 0.5, 0.4836], ["N", 0.0, 0.8333, 0.4836], ["N", 1.0, 0.3333, 0.4836], ["Ga", 0.1667, 0.6667, 0.441], ["Ga", 0.3333, 1.0, 0.441], ["Ga", 0.1667, 0.1667, 0.441], ["Ga", 0.3333, 0.5, 0.441], ["Ga", 0.5, 0.8333, 0.441], ["Ga", 0.5, 0.3333, 0.441], ["Ga", 0.6667, 0.6667, 0.441], ["Ga", 0.8333, 1.0, 0.441], ["Ga", 0.6667, 0.1667, 0.441], ["Ga", 0.8333, 0.5, 0.441], ["Ga", 0.0, 0.8333, 0.441], ["Ga", 1.0, 0.3333, 0.441], ["N", 0.0, 0.5, 0.427], ["N", 0.1667, 0.8333, 0.427], ["N", 0.0, 0.0, 0.427], ["N", 0.1667, 0.3333, 0.427], ["N", 0.3333, 0.6667, 0.427], ["N", 0.3333, 0.1667, 0.427], ["N", 0.5, 0.5, 0.427], ["N", 0.6667, 0.8333, 0.427], ["N", 0.5, 0.0, 0.427], ["N", 0.6667, 0.3333, 0.427], ["N", 0.8333, 0.6667, 0.427], ["N", 0.8333, 0.1667, 0.427], ["Ga", 0.0, 0.5, 0.3845], ["Ga", 0.1667, 0.8333, 0.3845], ["Ga", 0.0, 0.0, 0.3845], ["Ga", 0.1667, 0.3333, 0.3845], ["Ga", 0.3333, 0.6667, 0.3845], ["Ga", 0.3333, 0.1667, 0.3845], ["Ga", 0.5, 0.5, 0.3845], ["Ga", 0.6667, 0.8333, 0.3845], ["Ga", 0.5, 0.0, 0.3845], ["Ga", 0.6667, 0.3333, 0.3845], ["Ga", 0.8333, 0.6667, 0.3845], ["Ga", 0.8333, 0.1667, 0.3845], ["N", 0.1667, 0.6667, 0.3705], ["N", 0.3333, 1.0, 0.3705], ["N", 0.1667, 0.1667, 0.3705], ["N", 0.3333, 0.5, 0.3705], ["N", 0.5, 0.8333, 0.3705], ["N", 0.5, 0.3333, 0.3705], ["N", 0.6667, 0.6667, 0.3705], ["N", 0.8333, 1.0, 0.3705], ["N", 0.6667, 0.1667, 0.3705], ["N", 0.8333, 0.5, 0.3705], ["N", 0.0, 0.8333, 0.3705], ["N", 1.0, 0.3333, 0.3705], ["H", 0.3333, 1.0, 0.3483], ["H", 0.1667, 0.1667, 0.3483], ["H", 0.3333, 0.5, 0.3483], ["H", 0.5, 0.8333, 0.3483], ["H", 0.6667, 0.6667, 0.3483], ["H", 0.6667, 0.1667, 0.3483], ["H", 0.8333, 0.5, 0.3483], ["H", 0.0, 0.8333, 0.3483], ["H", 1.0, 0.3333, 0.3483], ["Ga", 0.0017, 0.4947, 0.9991], ["Ga", 0.1665, 0.8296, 0.0006], ["Ga", 0.989, 0.9912, 0.9989], ["Ga", 0.1721, 0.3333, 0.9997], ["Ga", 0.3326, 0.6644, 0.0024], ["Ga", 0.3296, 0.1644, 0.9998], ["Ga", 0.5105, 0.5042, 0.9985], ["Ga", 0.6647, 0.8326, 0.0005], ["Ga", 0.5034, 0.0007, 0.9984], ["Ga", 0.6648, 0.3298, 0.0007], ["Ga", 0.8403, 0.6624, 0.0008], ["Ga", 0.8377, 0.1679, 0.0007], ["N", 0.1641, 0.6627, 0.0143], ["N", 0.3366, 0.9992, 0.0131], ["N", 0.1605, 0.1603, 0.013], ["N", 0.3405, 0.4997, 0.0138], ["N", 0.4995, 0.8347, 0.014], ["N", 0.498, 0.3325, 0.0133], ["N", 0.6738, 0.6691, 0.0137], ["N", 0.8305, 0.9984, 0.0144], ["N", 0.6676, 0.164, 0.0135], ["N", 0.8343, 0.4936, 0.0143], ["N", 0.0022, 0.8326, 0.0142], ["N", 0.0053, 0.3321, 0.0143], ["Ga", 0.1655, 0.6658, 0.0566], ["Ga", 0.3343, 1.0, 0.056], ["Ga", 0.1652, 0.1656, 0.0559], ["Ga", 0.3346, 0.4994, 0.0563], ["Ga", 0.5004, 0.8345, 0.0565], ["Ga", 0.4995, 0.3337, 0.0561], ["Ga", 0.6675, 0.6669, 0.0562], ["Ga", 0.8334, 0.9999, 0.0565], ["Ga", 0.6665, 0.1659, 0.0563], ["Ga", 0.8338, 0.4991, 0.0565], ["Ga", 0.0003, 0.8337, 0.0565], ["Ga", 0.001, 0.3336, 0.0564], ["N", 0.0, 0.5, 0.0704], ["N", 0.1667, 0.8333, 0.0704], ["N", 0.0, 0.0, 0.0704], ["N", 0.1667, 0.3333, 0.0704], ["N", 0.3333, 0.6667, 0.0704], ["N", 0.3333, 0.1667, 0.0704], ["N", 0.5, 0.5, 0.0704], ["N", 0.6667, 0.8333, 0.0704], ["N", 0.5, 0.0, 0.0704], ["N", 0.6667, 0.3333, 0.0704], ["N", 0.8333, 0.6667, 0.0704], ["N", 0.8333, 0.1667, 0.0704], ["Ga", 0.0, 0.5, 0.113], ["Ga", 0.1667, 0.8333, 0.113], ["Ga", 0.0, 0.0, 0.113], ["Ga", 0.1667, 0.3333, 0.113], ["Ga", 0.3333, 0.6667, 0.113], ["Ga", 0.3333, 0.1667, 0.113], ["Ga", 0.5, 0.5, 0.113], ["Ga", 0.6667, 0.8333, 0.113], ["Ga", 0.5, 0.0, 0.113], ["Ga", 0.6667, 0.3333, 0.113], ["Ga", 0.8333, 0.6667, 0.113], ["Ga", 0.8333, 0.1667, 0.113], ["N", 0.1667, 0.6667, 0.127], ["N", 0.3333, 1.0, 0.127], ["N", 0.1667, 0.1667, 0.127], ["N", 0.3333, 0.5, 0.127], ["N", 0.5, 0.8333, 0.127], ["N", 0.5, 0.3333, 0.127], ["N", 0.6667, 0.6667, 0.127], ["N", 0.8333, 1.0, 0.127], ["N", 0.6667, 0.1667, 0.127], ["N", 0.8333, 0.5, 0.127], ["N", 0.0, 0.8333, 0.127], ["N", 1.0, 0.3333, 0.127], ["Ga", 0.1667, 0.6667, 0.1695], ["Ga", 0.3333, 1.0, 0.1695], ["Ga", 0.1667, 0.1667, 0.1695], ["Ga", 0.3333, 0.5, 0.1695], ["Ga", 0.5, 0.8333, 0.1695], ["Ga", 0.5, 0.3333, 0.1695], ["Ga", 0.6667, 0.6667, 0.1695], ["Ga", 0.8333, 1.0, 0.1695], ["Ga", 0.6667, 0.1667, 0.1695], ["Ga", 0.8333, 0.5, 0.1695], ["Ga", 0.0, 0.8333, 0.1695], ["Ga", 1.0, 0.3333, 0.1695], ["N", 0.0, 0.5, 0.1835], ["N", 0.1667, 0.8333, 0.1835], ["N", 0.0, 0.0, 0.1835], ["N", 0.1667, 0.3333, 0.1835], ["N", 0.3333, 0.6667, 0.1835], ["N", 0.3333, 0.1667, 0.1835], ["N", 0.5, 0.5, 0.1835], ["N", 0.6667, 0.8333, 0.1835], ["N", 0.5, 0.0, 0.1835], ["N", 0.6667, 0.3333, 0.1835], ["N", 0.8333, 0.6667, 0.1835], ["N", 0.8333, 0.1667, 0.1835], ["Ga", 0.0, 0.5, 0.2261], ["Ga", 0.1667, 0.8333, 0.2261], ["Ga", 0.0, 0.0, 0.2261], ["Ga", 0.1667, 0.3333, 0.2261], ["Ga", 0.3333, 0.6667, 0.2261], ["Ga", 0.3333, 0.1667, 0.2261], ["Ga", 0.5, 0.5, 0.2261], ["Ga", 0.6667, 0.8333, 0.2261], ["Ga", 0.5, 0.0, 0.2261], ["Ga", 0.6667, 0.3333, 0.2261], ["Ga", 0.8333, 0.6667, 0.2261], ["Ga", 0.8333, 0.1667, 0.2261], ["N", 0.1667, 0.6667, 0.24], ["N", 0.3333, 1.0, 0.24], ["N", 0.1667, 0.1667, 0.24], ["N", 0.3333, 0.5, 0.24], ["N", 0.5, 0.8333, 0.24], ["N", 0.5, 0.3333, 0.24], ["N", 0.6667, 0.6667, 0.24], ["N", 0.8333, 1.0, 0.24], ["N", 0.6667, 0.1667, 0.24], ["N", 0.8333, 0.5, 0.24], ["N", 0.0, 0.8333, 0.24], ["N", 1.0, 0.3333, 0.24], ["H", 0.3333, 1.0, 0.2622], ["H", 0.1667, 0.1667, 0.2622], ["H", 0.3333, 0.5, 0.2622], ["H", 0.5, 0.8333, 0.2622], ["H", 0.6667, 0.6667, 0.2622], ["H", 0.6667, 0.1667, 0.2622], ["H", 0.8333, 0.5, 0.2622], ["H", 0.0, 0.8333, 0.2622], ["H", 1.0, 0.3333, 0.2622], ["Y", 0.9788, 0.4839, 0.797], ["O", 0.204, 0.8461, 0.6505], ["O", 0.1946, 0.353, 0.9596], ["O", 0.2937, 0.1667, 0.6494], ["O", 0.7451, 0.5682, 0.9029], ["Y", 0.368, 0.4658, 0.8086], ["Y", 0.8248, 0.2781, 0.8695], ["O", 0.8509, 0.6429, 0.9611], ["O", 0.2215, 0.3824, 0.898], ["O", 0.6129, 0.8392, 0.8246], ["O", 0.0156, 0.8787, 0.8962], ["O", 0.3672, 0.2697, 0.8963], ["Y", 0.1841, 0.5649, 0.8727], ["O", 0.6589, 0.2739, 0.8989], ["O", 0.2197, 0.7036, 0.7133], ["Y", 0.916, 0.6631, 0.872], ["Y", 0.208, 0.8314, 0.752], ["O", 0.9761, 0.4549, 0.8987], ["O", 0.8073, 0.5225, 0.7839], ["O", 0.1136, 0.9061, 0.7115], ["O", 0.5119, 0.0052, 0.9547], ["O", 0.0986, 0.9265, 0.7716], ["Y", 0.7491, 0.7299, 0.9373], ["Y", 0.7473, 0.6667, 0.8062], ["O", 0.0274, 0.3969, 0.8396], ["Y", 0.1162, 0.1677, 0.6764], ["O", 0.1619, 0.343, 0.6496], ["Y", 0.7614, 0.0436, 0.8033], ["O", 0.3304, 0.6663, 0.9626], ["O", 0.7017, 0.0064, 0.7579], ["O", 0.5674, 0.3904, 0.7077], ["Y", 0.4809, 0.1827, 0.9317], ["Y", 0.5867, 0.397, 0.8712], ["Y", 0.3331, 0.5113, 0.6722], ["O", 0.4117, 0.6274, 0.7748], ["Y", 0.3903, 0.7825, 0.8059], ["O", 0.9933, 0.4681, 0.9594], ["Y", 0.7447, 0.4247, 0.7377], ["O", 0.5585, 0.2572, 0.7613], ["O", 0.9255, 0.1515, 0.84], ["B", 0.0434, 0.2804, 0.8349], ["O", 0.7598, 0.7912, 0.709], ["B", 0.5071, 0.0794, 0.8409], ["O", 0.3433, 0.6143, 0.839], ["O", 0.5662, 0.9122, 0.7062], ["B", 0.3401, 0.3756, 0.8911], ["O", 0.4533, 0.5785, 0.7157], ["O", 0.9649, 0.9982, 0.6516], ["Y", 0.9132, 0.2092, 0.7444], ["B", 0.2445, 0.0219, 0.7095], ["Y", 0.5431, 0.7274, 0.8671], ["O", 0.6746, 0.3502, 0.6501], ["Y", 0.5941, 0.7743, 0.7393], ["O", 0.4092, 0.9407, 0.8416], ["Y", 0.9157, 0.9742, 0.8707], ["O", 0.4915, 0.4778, 0.6519], ["O", 0.7893, 0.4523, 0.8462], ["O", 0.3717, 0.6973, 0.9011], ["O", 0.3397, 0.6786, 0.6498], ["O", 0.3117, 0.149, 0.9599], ["Y", 0.3835, 0.354, 0.7329], ["O", 0.9495, 0.949, 0.959], ["Y", 0.1325, 0.9766, 0.9375], ["Y", 0.8425, 0.3483, 0.6728], ["Y", 0.4768, 0.2191, 0.6717], ["O", 0.4651, 0.1789, 0.8427], ["Y", 0.3294, 0.8207, 0.935], ["O", 0.6498, 0.3167, 0.9609], ["Y", 0.7679, 0.9638, 0.6771], ["O", 0.855, 0.5482, 0.7017], ["O", 0.8549, 0.6813, 0.65], ["O", 0.7098, 0.8513, 0.8991], ["Y", 0.0192, 0.3148, 0.9325], ["O", 0.3641, 0.0108, 0.7103], ["O", 0.6546, 0.8353, 0.9603], ["O", 0.0082, 0.522, 0.6513], ["O", 0.3059, 0.3013, 0.7768], ["O", 0.9617, 0.0881, 0.7773], ["O", 0.5421, 0.5382, 0.958], ["Y", 0.6816, 0.6039, 0.6793], ["O", 0.8151, 0.7619, 0.8486], ["Y", 0.2354, 0.5509, 0.7399], ["O", 0.8266, 0.1645, 0.6523], ["Y", 0.9355, 0.9182, 0.7412], ["O", 0.8763, 0.1466, 0.8998], ["Y", 0.6371, 0.3087, 0.8049], ["O", 0.7547, 0.7754, 0.7688], ["O", 0.1693, 0.8293, 0.9602], ["Y", 0.3685, 0.5307, 0.9374], ["O", 0.647, 0.1294, 0.836], ["O", 0.317, 0.9859, 0.9093], ["O", 0.1671, 0.2974, 0.8266], ["O", 0.5026, 0.0457, 0.6515], ["O", 0.5611, 0.4741, 0.8221], ["Y", 0.7076, 0.01, 0.9326], ["Y", 0.0294, 0.7056, 0.6761], ["O", 0.6457, 0.7863, 0.6511], ["Y", 0.8218, 0.4638, 0.9352], ["O", 0.1996, 0.3689, 0.7119], ["Y", 0.1431, 0.107, 0.7989], ["O", 0.8493, 0.1684, 0.9605], ["O", 0.1769, 0.6721, 0.7841], ["O", 0.4133, 0.9258, 0.7704], ["O", 0.8064, 0.2623, 0.7899], ["O", 0.1324, 0.7259, 0.8618], ["O", 0.4588, 0.503, 0.8825], ["O", 0.2674, 0.155, 0.7085], ["Y", 0.2361, 0.9582, 0.8651], ["O", 0.9434, 0.0829, 0.7116], ["Y", 0.3831, 0.8552, 0.6765], ["Y", 0.5624, 0.0707, 0.7386], ["O", 0.7629, 0.2515, 0.7182], ["O", 0.1019, 0.0148, 0.8424], ["O", 0.0252, 0.4287, 0.7551]]}, "definitions": "The barrier for holes is the channel's valence edge less the insulator's, and that for electrons is the insulator's conduction edge less the channel's. By our own rule, the glass's valence edge passes over one filled level for every 20 anions, which in oxides usually puts it 0.2 to 0.7 eV under the highest, and with nitrogen can put it further. Its conduction edge passes over up to as many empty levels that are spread over fewer than ten atoms.", "run_times": ["r²SCAN and HSE06 on the channel's crystal (4 atoms): 11 s on 16 vCPUs (Intel Xeon).", "melt, quench and vibrations of the glass with PET-MAD, 6 runs (100 atoms): 1,810 to 1,949 s each on 4 vCPUs (AMD EPYC).", "r²SCAN relaxation of the glass in the DFT code, 6 runs (100 atoms): 137 to 576 s each on 16 vCPUs (Intel Xeon).", "levels of the glass in the DFT code, once with HSE06 and twice with dielectric-dependent PBE0, 6 runs (100 atoms): 255 to 721 s each on 16 vCPUs (Intel Xeon).", "melt and quench of the insulator on the channel with PET-MAD, 10 runs (282 atoms): 1,181 to 2,729 s each on 16 vCPUs (AMD EPYC).", "r²SCAN relaxation of the stack in the DFT code, 10 runs (372 atoms): 343 to 1,846 s each on 16 vCPUs (Intel Xeon)."]}